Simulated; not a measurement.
{"material": "anatase TiO₂ with 1 Sn for Ti in 8 formula units, stress-free", "wanted": "its permittivity, soft modes and gap, as a capacitor's dielectric", "series": ["anatase TiO₂ with 1 M for Ti in 8 formula units, stress-free: M changes", "anatase TiO₂ with n times 1 Sn for Ti, in the lowest arrangement found, stress-free: the share changes", "anatase TiO₂ with n times 1 Sn for Ti, with its cations in a quasi-random order, stress-free: the share changes"], "method": "Plane-wave PAW DFT in VASP 6.6.1 (a patched build, r10), at 0 K and without spin, in a neutral periodic cell, Ti₇SnO₁₆. It has a cutoff of 600 eV, mostly the GW potentials, a correction for Pulay stress, and 8 k-points, moved a quarter of a step off Γ. The learned potential PET-MAD searched for distortions from 34 shaken starts, and PBEsol relaxed its lowest minimum. Each functional relaxed the atoms and the lattice itself, and went on downhill wherever a vibration at Γ was unstable, alone or with a strain, whose stiffness was taken from the learned potential. So only distortions with this cell's period were tried. Force constants are by central differences: along all 69 directions in PBEsol, and along the soft and polar ones (16 in r²SCAN+rVV10 and 16 in the LDA) in the others, with PBEsol's between the rest. Optical permittivities and Born charges are by perturbation theory, which VASP doesn't have for meta-GGAs. So each permittivity that is labelled r²SCAN+rVV10 has that functional's structure and forces, but PBEsol's optical part and Born charges on that structure. For fields of 1 MV/cm, the atoms are relaxed at fixed strain under the field's forces on their zero-field Born charges, with the symmetry that the field leaves. Gaps are on a finer mesh through Γ. A hybrid's is for the r²SCAN+rVV10 structure, as PBEsol's gap there plus the hybrid's change from it on a coarse mesh. The dielectric-dependent hybrid is PBE0 with its share of exact exchange set to 1 over PBEsol's mean optical permittivity there.", "definitions": "Permittivities are relative and at fixed strain, for one domain with classical ions at 0 K, and have no part from moving walls, hopping defects or carriers. a, b and c are the conventional axes of the ideal anatase structure, as this cell deforms them. Where it shears them, values along a, b and c are along the three perpendicular directions that lie nearest to them. A mean is a third of the trace. A numerical range is for every force constant being 0.1 eV/Å² stiffer or softer, and a permittivity is given as over a value where a direction that carries a dipole is too flat to resolve. The permittivity between two fields is the change in electric displacement over the change in field, each applied to the relaxed cell. An axis's soft mode is the lowest transverse vibration that gives at least a tenth of the ions' permittivity along it, or else the one that gives most. Where several give about a tenth, a slight change in the forces can change which that is. A negative frequency is an imaginary one. A polar distortion is one that allows a polarisation which the ions on their ideal sites wouldn't, and may be only a dopant's off-centring. Shifts are from the nearest ideal sites, less the anions' mean shift. Their polarisation has no part from the electrons, and includes that of the atoms that move around a dopant or vacancy, which isn't ferroelectricity. Space groups hold within 0.012 Å, and coordinations are Hoppe's effective ones. A cell's framework is the bonds of the cations on Ti's sites, up to 1.3 times each one's mean length. The cell counts as its phase while it keeps most of the ideal framework's bonds, gains few others, and keeps roughly its shape, so it may be tilted, distorted, or rebuilt around a dopant.", "known_errors": ["Against measurements, where the first method is judged by marks that were set beforehand. In these checks alone, a cell with any polar distortion counts as having a 1/ε of 0, since none of the measured crystals is ferroelectric.", "1/ε of rutile, anatase, SnO₂ and GeO₂ at room temperature, in r²SCAN+rVV10, PBEsol and the LDA: 7 values are off by a mean 27%, 31% and 21%, or with signs −23%, −31% and −19% (mark 20%). That misses.", "1/ε of rutile, titanates and BaZrO₃ under 50 K, in r²SCAN+rVV10, PBEsol and the LDA: 6 values are off by a mean 32%, 49% and 31%, or with signs −27%, −49% and −2.7% (mark 20%). That misses.", "1/ε between undoped oxides or their axes, in r²SCAN+rVV10, PBEsol and the LDA: 20 changes are off by 23%, 24% and 26% of their mean size (mark 50%); the sign is right in 20, 20 and 20 of 20 (mark 80%). That passes. Scored again afterwards, with each polar cell's own permittivity: 20 changes are off by 24%, 26% and 26% of their mean size; the sign is right in 20, 19 and 20 of 20.", "1/ε with doping or alloying, in rutile, perovskites and MgO, where Al in rutile has only a sign, in r²SCAN+rVV10, PBEsol and the LDA: 7 changes are off by 132%, 122% and 136% of their mean size (mark 50%); the sign is right in 8, 5 and 7 of 10 (mark 80%). That misses. Scored again afterwards, with each polar cell's own permittivity: 7 changes are off by 62%, 72% and 63% of their mean size; the sign is right in 8, 6 and 7 of 10.", "SrTiO₃'s permittivity between ±1 MV/cm at room temperature, from a fit that is probably extrapolated, and which of two directions in rutile a field lowers more, in r²SCAN+rVV10, PBEsol and the LDA: 1 value is off by 39%, 54% and 17%, or with signs 39%, 54% and 17% (mark 30%); the sign is right in 1, 1 and 1 of 1 (mark 100%). That misses.", "Undoped oxides' soft modes at room temperature, in r²SCAN+rVV10, PBEsol and the LDA: 11 values are off by a mean 17%, 27% and 15%, or with signs −14%, −27% and −9% (mark 15%). That misses.", "Undoped oxides' lattice constants at room temperature, in r²SCAN+rVV10, PBEsol and the LDA: 12 values are off by a mean 0.2%, 0.3% and 1.2%, or with signs −0.2%, −0.3% and −1.2% (mark 0.5%). That passes.", "Undoped oxides' optical permittivity, which for the first method is PBEsol's on its structure, in r²SCAN+rVV10, PBEsol and the LDA: 7 values are off by a mean 15%, 16% and 15%, or with signs 15%, 16% and 15% (mark 10%). That misses.", "Undoped oxides' gaps, mostly optical ones, in HSE06, the dielectric-dependent hybrid, r²SCAN+rVV10, PBEsol and the LDA: 18 values are off by a mean 8%, 6%, 29%, 42% and 40%, or with signs −2.6%, 3.0%, −29%, −42% and −40% (mark 10%); 11 changes are off by 38%, 20%, 38%, 48% and 43% of their mean size (mark 50%); the sign is right in 10, 11, 10, 9 and 10 of 11 (mark 80%). That passes.", "A ferroelectric cell's permittivity is that of one frozen domain. So a dopant or strain that makes it more polar can lower it here, and yet raise it at room temperature, by bringing the Curie point nearer. No such permittivity has a check against measurements.", "A finer k-mesh moved a soft mode's force constant by up to 0.1 eV/Å² in rutile, anatase and SrTiO₃, which is about 3% of a permittivity of 100, and 30% of one of 1,000. Equivalent axes can differ by as much. Four cases were repeated whole on finer meshes, which moved their gaps by under 1%.", "In the first 63 repeats in Quantum ESPRESSO, with other potentials, PBEsol's 1/ε differed by a median 3%. Soft crystals differed more: KTaO₃'s permittivity was about 330 here and 2,500 there, and BaO's 109 and 75.", "A doped cell is one arrangement, and not an average over them. So the arrangement, and the cell's shape, can decide the sign of a change, and of a trend with the share.", "The learned potential slightly favours polar forms. Of the first 135 cells that were searched again from another seed, two ended lower, by 1 and 4 meV per formula unit. "], "static_permittivity_along_a_b_c": {"r²SCAN+rVV10": [55.1, 55.1, 23.8], "PBEsol": [61.5, 61.5, 24.9], "LDA": [49.3, 49.3, 23.1]}, "mean_static_permittivity": {"r²SCAN+rVV10": 44.7, "PBEsol": 49.3, "LDA": 40.6}, "optical_permittivity_along_a_b_c": {"PBEsol on the r²SCAN+rVV10 structure": [6.39, 6.39, 5.95], "PBEsol": [6.38, 6.38, 5.94], "LDA": [6.4, 6.4, 5.93]}, "along b (the most polarisable axis in PBEsol)": {"static_permittivity's_numerical_range": {"r²SCAN+rVV10": [54.1, 56.2], "PBEsol": [60.1, 63.0], "LDA": [48.5, 50.2]}, "permittivity_between_fields_of_±1_MV_per_cm": {"r²SCAN+rVV10": 54.4, "PBEsol": 60.0, "LDA": 48.9}, "polarisation_gained_in_each_field_uC_per_cm2": {"r²SCAN+rVV10": [4.72, 4.72], "PBEsol": [5.22, 5.22], "LDA": [4.24, 4.24]}, "energy_stored_in_each_field_J_per_cm3": {"r²SCAN+rVV10": [2.34, 2.34], "PBEsol": [2.56, 2.56], "LDA": [2.1, 2.1]}}, "soft_mode_along_a_b_c_per_cm": {"r²SCAN+rVV10": [127, 127, 309], "PBEsol": [113, 113, 294], "LDA": [132, 132, 310]}, "its_share_of_the_ions'_permittivity": {"r²SCAN+rVV10": [0.15, 0.15, 0.37], "PBEsol": [0.21, 0.21, 0.34], "LDA": [0.14, 0.14, 0.35]}, "the_cell's_lowest_and_highest_optical_vibration_per_cm": {"PBEsol": [62, 804]}, "gap_eV": {"r²SCAN+rVV10": 2.58, "PBEsol": 2.18, "LDA": 2.16, "HSE06": 3.74, "dielectric-dependent hybrid": 3.64}, "dielectric-dependent_hybrid's_share_of_exact_exchange": 0.16, "space_group": {"r²SCAN+rVV10": "P-42m", "PBEsol": "P-42m", "LDA": "P-42m"}, "a_b_c_A": {"r²SCAN+rVV10": [3.792, 3.792, 9.702], "PBEsol": [3.787, 3.787, 9.752], "LDA": [3.758, 3.758, 9.667]}, "angles_deg": {"r²SCAN+rVV10": [90.0, 90.0, 90.0], "PBEsol": [90.0, 90.0, 90.0], "LDA": [90.0, 90.0, 90.0]}, "volume_per_formula_unit_A3": {"r²SCAN+rVV10": 34.88, "PBEsol": 34.97, "LDA": 34.13}, "mean_polar_shift_of_Ti_along_a_b_c_A": {"r²SCAN+rVV10": [0.0, 0.0, 0.0], "PBEsol": [0.0, 0.0, 0.0], "LDA": [0.0, 0.0, 0.0]}, "what_explains_them_in_r²SCAN+rVV10": {"by_element": {"Ti": {"mean_bond_A": 1.949, "shortest_bond_A": 1.904, "coordination": 5.9, "largest_shift_A": 0.07, "mean_PBEsol_born_charge_along_a_b_c_e": [6.35, 6.35, 5.52]}, "Sn": {"mean_bond_A": 2.032, "shortest_bond_A": 2.014, "coordination": 6.0, "largest_shift_A": 0.0, "mean_PBEsol_born_charge_along_a_b_c_e": [4.75, 4.75, 4.82]}, "O": {"largest_shift_A": 0.1, "mean_PBEsol_born_charge_along_a_b_c_e": [-3.07, -3.07, -2.71]}}, "framework's_bonds": {"ideal": 48, "lost": 0, "new": 0}, "valence_edge": {"over_the_mean_potential_at_the_oxygen_cores_eV": 122.29, "elements'_shares": {"O": 0.97}}, "conduction_edge": {"over_the_mean_potential_at_the_oxygen_cores_eV": 124.86, "elements'_shares": {"Ti": 0.98}}}, "changes": {"from": "anatase TiO₂, stress-free", "1000 over the mean static permittivity": {"r²SCAN+rVV10": 1.4, "PBEsol": 1.0, "LDA": 2.2, "methods_agree_on_the_sign": "yes"}, "the permittivity between fields of ±1 MV/cm along the most polarisable axis": {"r²SCAN+rVV10": -2.9, "PBEsol": -2.6, "LDA": -4.2, "methods_agree_on_the_sign": "yes"}, "the gap, in eV": {"r²SCAN+rVV10": 0.03, "PBEsol": 0.04, "LDA": 0.05, "HSE06": 0.05, "dielectric-dependent hybrid": 0.14, "methods_agree_on_the_sign": "yes"}}, "r²SCAN+rVV10_structure": {"cell_A": [[3.792, 3.792, 0.0], [3.792, -3.792, 0.0], [0.0, 0.0, -9.702]], "fractional_positions": {"Ti": "0.0000 0.5000 0.5000; 0.2469 0.2531 0.2437; 0.0000 0.0000 0.0000; 0.2469 0.7469 0.7563; 0.7531 0.2531 0.7563; 0.7531 0.7469 0.2437; 0.5000 0.5000 0.0000", "Sn": "0.5000 0.0000 0.5000", "O": "0.0000 0.5000 0.2891; 0.0000 0.5000 0.7109; 0.0000 0.0000 0.7966; 0.5000 0.0000 0.2861; 0.2496 0.2504 0.0404; 0.2425 0.2575 0.4492; 0.5000 0.0000 0.7139; 0.0000 0.0000 0.2034; 0.2425 0.7425 0.5508; 0.2496 0.7496 0.9596; 0.5000 0.5000 0.7966; 0.7575 0.2575 0.5508; 0.7504 0.7496 0.0404; 0.7575 0.7425 0.4492; 0.7504 0.2504 0.9596; 0.5000 0.5000 0.2034"}}, "run_times": ["a search with the learned potential PET-MAD (24 atoms): 85 s on 16 vCPUs (AMD EPYC).", "PBEsol relaxation in VASP, 2 runs (24 atoms): 174 to 177 s each on 16 vCPUs (AMD EPYC).", "PBEsol forces on displaced atoms in VASP (24 atoms): 923 s on 16 vCPUs (AMD EPYC).", "r²SCAN+rVV10 relaxation in VASP (24 atoms): 1,172 s on 16 vCPUs (AMD EPYC).", "PBEsol permittivity and Born charges by perturbation theory in VASP, 2 runs (24 atoms): 599 to 752 s each on 16 vCPUs (AMD EPYC, Intel Xeon).", "r²SCAN+rVV10 forces on displaced atoms in VASP, 2 runs (24 atoms): 641 to 1,157 s each on 16 vCPUs (AMD EPYC).", "r²SCAN+rVV10 relaxation under constant forces in VASP (24 atoms): 678 s on 16 vCPUs (AMD EPYC).", "r²SCAN+rVV10 levels on a fine mesh in VASP (24 atoms): 754 s on 16 vCPUs (AMD EPYC).", "PBEsol relaxation under constant forces in VASP (24 atoms): 127 s on 16 vCPUs (AMD EPYC).", "PBEsol levels on a fine mesh in VASP, 2 runs (24 atoms): 204 to 287 s each on 16 vCPUs (AMD EPYC, Intel Xeon).", "LDA relaxation in VASP (24 atoms): 120 s on 16 vCPUs (Intel Xeon).", "LDA forces on displaced atoms in VASP (24 atoms): 446 s on 16 vCPUs (AMD EPYC).", "LDA permittivity and Born charges by perturbation theory in VASP (24 atoms): 943 s on 16 vCPUs (AMD EPYC).", "LDA relaxation under constant forces in VASP (24 atoms): 197 s on 16 vCPUs (AMD EPYC).", "LDA levels on a fine mesh in VASP (24 atoms): 345 s on 16 vCPUs (AMD EPYC).", "HSE06 single point in VASP (24 atoms): 915 s on 32 vCPUs (AMD EPYC).", "dielectric-dependent hybrid single point in VASP (24 atoms): 566 s on 32 vCPUs (AMD EPYC)."]}